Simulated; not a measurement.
{"formula": "CeHf3O8", "space_group": "P-1", "property": "electric field gradients and quadrupole couplings", "method": {"name": "r²SCAN", "program": "dft", "known_error": "In our tests on 74 crystals, 83 quadrupole couplings of various elements lay typically 10% from the measured ones, and within 25% four times in five, though small ones can be far off."}, "notes": ["The gradients are for atoms at rest. Vzz is the tensor's principal value of largest size. A coupling is the size of eQVzz/h, for the isotope's tabulated quadrupole moment Q (Stone, IAEA, INDC(NDS)-0833, 2021). A site's number counts its element's sites in the structure's order.", "Spin–orbit coupling is left out, which can move the gradients at and beside Ce and Hf. In our tests it moved some heavy elements' by next to nothing, and Bi's in Bi₂Se₃ by over half.", "The remaining notes are on the crystal's structure and ground state.", "The gap in r²SCAN is typically 20 to 30% too narrow, by our tests."], "caution": "Some of these results are doubtful; see the notes after them.", "structure": {"cell": {"a": 5.239, "b": 5.429, "c": 10.404, "alpha": 89.47, "beta": 88.98, "gamma": 82.34}, "sites": [["Ce", "2i", 0.2369, 0.2131, 0.2633], ["Hf", "2i", 0.2225, 0.7101, 0.4822], ["Hf", "2i", 0.2289, 0.2222, 0.7698], ["Hf", "2i", 0.2333, 0.7095, 0.9865], ["O", "2i", 0.0119, 0.4838, 0.1216], ["O", "2i", 0.0455, 0.9601, 0.1212], ["O", "2i", 0.0505, 0.465, 0.6238], ["O", "2i", 0.065, 0.9808, 0.6203], ["O", "2i", 0.4281, 0.9067, 0.8629], ["O", "2i", 0.4434, 0.8539, 0.3464], ["O", "2i", 0.4483, 0.3687, 0.4094], ["O", "2i", 0.4683, 0.3985, 0.8906]], "relaxed_in": "r²SCAN", "starting_structure": "an ordered model of a disordered alloy, made by putting other elements into a structure from the Materials Project or the Crystallography Open Database and relaxing it with the learned potential PET-OMat"}, "values": {"sites": {"Ce": {"Vzz_1e21_V_per_m2": 14.9, "asymmetry": 0.22}, "Hf1": {"Vzz_1e21_V_per_m2": 10.5, "asymmetry": 0.7, "isotope": "177Hf", "quadrupole_coupling_size_MHz": 859, "highest_NQR_line_MHz": 175}, "Hf2": {"Vzz_1e21_V_per_m2": 14.3, "asymmetry": 0.32, "isotope": "177Hf", "quadrupole_coupling_size_MHz": 1167, "highest_NQR_line_MHz": 248}, "Hf3": {"Vzz_1e21_V_per_m2": -12.5, "asymmetry": 0.77, "isotope": "177Hf", "quadrupole_coupling_size_MHz": 1016, "highest_NQR_line_MHz": 204}, "O1": {"Vzz_1e21_V_per_m2": -1.32, "asymmetry": 0.1, "Vzz_axis": "at 57° to its shortest bond (to Hf)", "isotope": "17O", "quadrupole_coupling_size_MHz": 0.818, "highest_NQR_line_MHz": 0.245}, "O2": {"Vzz_1e21_V_per_m2": 0.89, "asymmetry": 0.28, "Vzz_axis": "at 85° to its shortest bond (to Hf)", "isotope": "17O", "quadrupole_coupling_size_MHz": 0.549, "highest_NQR_line_MHz": 0.162}, "O3": {"Vzz_1e21_V_per_m2": -1.82, "asymmetry": 0.74, "Vzz_axis": "at 66° to its shortest bond (to Hf)", "isotope": "17O", "quadrupole_coupling_size_MHz": 1.12, "highest_NQR_line_MHz": 0.311}, "O4": {"Vzz_1e21_V_per_m2": -1.64, "asymmetry": 0.41, "Vzz_axis": "at 74° to its shortest bond (to Hf)", "isotope": "17O", "quadrupole_coupling_size_MHz": 1.02, "highest_NQR_line_MHz": 0.296}, "O5": {"Vzz_1e21_V_per_m2": 1.76, "asymmetry": 0.38, "Vzz_axis": "at 47° to its shortest bond (to Hf)", "isotope": "17O", "quadrupole_coupling_size_MHz": 1.09, "highest_NQR_line_MHz": 0.319}, "O6": {"Vzz_1e21_V_per_m2": 1.63, "asymmetry": 0.37, "Vzz_axis": "at 23° to its shortest bond (to Hf)", "isotope": "17O", "quadrupole_coupling_size_MHz": 1.01, "highest_NQR_line_MHz": 0.295}, "O7": {"Vzz_1e21_V_per_m2": -1.51, "asymmetry": 0.8, "Vzz_axis": "at 87° to its shortest bond (to Hf)", "isotope": "17O", "quadrupole_coupling_size_MHz": 0.936, "highest_NQR_line_MHz": 0.256}, "O8": {"Vzz_1e21_V_per_m2": 1.42, "asymmetry": 0.71, "Vzz_axis": "at 28° to its shortest bond (to Hf)", "isotope": "17O", "quadrupole_coupling_size_MHz": 0.878, "highest_NQR_line_MHz": 0.244}}}, "ground_state": {"method": "r²SCAN", "program": "dft", "energy_above_hull_meV_per_atom": 62, "magnetic_order": "none"}, "notes_on_the_results": {"notes": ["By Löwdin's projections, O3's p orbital along the axis of Vzz holds 1.67 electrons, and the two across it 1.66 each on average; O4's p orbital along the axis of Vzz holds 1.66 electrons, and the two across it 1.66 each on average; O5's p orbital along the axis of Vzz holds 1.63 electrons, and the two across it 1.65 each on average. These counts move charge from anions to cations, so they compare only between sites with like neighbours, and to about 0.03 electron. In our tests an imbalance of under 0.2 electron followed the gradient poorly.", "Where the asymmetry is near 1, Vzz's sign and axis say little."]}, "run_times": {"this_property": ["r²SCAN single point with electric field gradients (24 atoms, 147 k-points): 22 s on 16 vCPUs (AMD EPYC).", "r²SCAN single point (24 atoms, 147 k-points): 35 s on 16 vCPUs (AMD EPYC).", "Together these used 15 vCPU-minutes."]}}